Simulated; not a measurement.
{"formula": "Nb2GaSb3", "space_group": "P-4m2", "property": "plasma frequency and Fermi velocity", "method": {"name": "r²SCAN", "program": "The DFT code and BoltzTraP2 26.3.1", "known_error": "In our tests on 28 metals, its plasma frequencies missed the measured ones by 13% in the median and were mostly too high, most of all in the magnets Fe and FeSn, at 1.7 and 2.6 times the measured."}, "notes": ["BoltzTraP2 interpolated the bands from 1014 irreducible k-points. The sums over the Fermi surface are at 300 K, without spin–orbit coupling. The plasma frequency is Drude's, unscreened. All electrons are taken to have one mean free path λ, which isn't calculated. Correlations that make electrons heavier are left out."], "structure": {"cell": {"a": 3.832, "c": 8.357}, "sites": [["Nb", "2g", 0, 0.5, 0.2547], ["Ga", "1a", 0, 0, 0], ["Sb", "1b", 0.5, 0.5, 0], ["Sb", "2g", 0, 0.5, 0.6115]], "relaxed_in": "r²SCAN", "starting_structure": "a calculated one from the Alexandria database"}, "values": {"plasma_frequency_eV": 1.84, "rms_fermi_velocity_1e5_m_per_s": 3.26, "resistivity_times_mean_free_path_1e-16_ohm_m2": 53.0, "lowest_plasma_frequency_eV": 1.73, "highest_plasma_frequency_eV": 1.89, "resistivity_times_mean_free_path_along_best_axis_1e-16_ohm_m2": 47.6, "resistivity_times_mean_free_path_along_worst_axis_1e-16_ohm_m2": 68.4}, "ground_state": {"method": "r²SCAN", "program": "dft", "energy_above_hull_meV_per_atom": 15, "magnetic_order": "none"}, "notes_on_the_results": {"notes": ["The plasma frequency is 1.89 eV in the ab plane and 1.73 along c, with a root mean square of 1.84. On their own k-mesh, these sums have 0.25 states per eV and atom at the Fermi level.", "The resistivity times λ is 47.6 × 10⁻¹⁶ Ω m² in the ab plane and 68.4 along c, with a harmonic mean of 53.0."]}, "run_times": {"this_property": ["r²SCAN single point with band energies, 2 runs (6 atoms, 384 k-points): 15 s (bands at 72 k-points) and 18 s (bands at 165 k-points) on 4 vCPUs (AMD EPYC).", "r²SCAN single point with band energies, 5 runs (6 atoms, 384 k-points): from 9 s (bands at 320 k-points) to 17 s (bands at 1,014 k-points) on 16 vCPUs (AMD EPYC), summing to 61 s.", "BoltzTraP2, band interpolation and Boltzmann transport, 4 runs (6 atoms, 6 bands): from 4 s (72 irreducible k-points) to 12 s (1,014 irreducible k-points) on 4 vCPUs (AMD EPYC), summing to 25 s.", "Together these used 20 vCPU-minutes."]}}